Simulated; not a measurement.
{"formula": "SrYCuS3", "space_group": "P2_1/m", "property": "relaxed structure and formation energy", "method": {"name": "r²SCAN", "program": "dft", "known_error": "On compounds other than oxides and halides in our tests, it missed measured formation enthalpies by 0.06 eV per atom and volumes by 1.6% on average. Its competing phases and elements may have used any of our builds. Put on one zero, their energies agreed within 0.13 meV per atom in nine of ten, but about one magnetic run in fifty ended in another state."}, "notes": ["A learned potential took the relaxation's first steps, and DFT finished it. No distortion of lower symmetry was looked for, except any that an order of spins or orbitals brings, so the crystal may be unstable against one.", "The hull is built from a list of measured and predicted phases of these elements, in the same method. Most of those were relaxed by a learned potential and then loosely by DFT, which in a few left the potential's cell as it was.", "In our tests the cohesive energies of 22 transition metals missed by 0.4 eV per atom on average, and a compound carries its elements' errors in proportion.", "A label such as S1 counts that element's sites, in the structure's order.", "r²SCAN puts Cu's and Ag's filled d levels too high, so such a compound's gap is typically 0.6 to 1.1 eV too narrow, and can close."], "structure": {"cell": {"a": 8.273, "b": 3.923, "c": 8.63, "beta": 103.63}, "sites": [["Sr", "2e", 0.187, 0.25, 0.2363], ["Y", "2e", 0.6718, 0.25, 0.1689], ["Cu", "2e", 0.0833, 0.25, 0.587], ["S", "2e", 0.1065, 0.25, 0.8618], ["S", "2e", 0.5624, 0.25, 0.8371], ["S", "2e", 0.7879, 0.25, 0.4881]], "relaxed_in": "r²SCAN", "before_relaxation": {"source": "a calculated one from the Open Quantum Materials Database", "space_group": "P2_1/m", "cell": {"a": 8.226, "b": 3.933, "c": 8.69, "beta": 103.96}, "sites": [["Sr", "2e", 0.1915, 0.25, 0.24], ["Y", "2e", 0.6746, 0.25, 0.1664], ["Cu", "2e", 0.0838, 0.25, 0.5883], ["S", "2e", 0.102, 0.25, 0.8624], ["S", "2e", 0.5613, 0.25, 0.8369], ["S", "2e", 0.7832, 0.25, 0.4857]]}}, "values": {"formation_energy_eV_per_atom": -1.932, "energy_above_hull_meV_per_atom": 22, "cohesive_energy_eV_per_atom": 5.04, "band_gap_eV": 0.98, "gap_is_direct": true, "least_direct_gap_eV": 0.98, "density_g_per_cm3": 4.1, "volume_Å3_per_atom": 22.69, "magnetic_order": "none", "dimensions_of_bonding": 3, "is_polar": false, "nearest_neighbours_Å": {"Cu–S": 2.33, "Y–S": 2.7, "Sr–S": 3.03}, "neighbours": {"Sr": "7 S at 3.03 to 3.14 Å", "Y": "6 S at 2.70 to 2.79 Å and 2 Cu at 3.22 Å [YS₆ octahedron, angles 86 to 96°]", "Cu": "4 S (1 at 2.33 and 3 at 2.39 Å), 2 Cu at 2.65 Å and 2 Y at 3.22 Å [CuS₄ tetrahedron, angles 101 to 113°]", "S1": "1 Cu at 2.33 Å, 2 Y at 2.74 Å and 3 Sr (2 at 3.08 and 1 at 3.14 Å)", "S2": "3 Y (2 at 2.75 and 1 at 2.79 Å) and 2 Sr at 3.03 Å", "S3": "3 Cu at 2.39 Å, 1 Y at 2.70 Å and 2 Sr at 3.05 Å"}, "shortest_distances_of_other_pairs_Å": {"Sr–Cu": 3.33, "Sr–Sr": 3.92, "Y–Y": 3.92}, "lowest_mixture_of_other_formulas": [{"formula": "SrY2S4", "space_group": "Pnma", "share_of_atoms": 0.583, "formation_energy_eV_per_atom": -2.462, "structure_is_from": "the Materials Project"}, {"formula": "Cu3S2", "space_group": "P-42_1m", "share_of_atoms": 0.208, "formation_energy_eV_per_atom": -0.267, "structure_is_by_analogy": true}, {"formula": "SrS", "space_group": "Fm-3m", "share_of_atoms": 0.167, "formation_energy_eV_per_atom": -2.464, "structure_is_from": "the Materials Project"}, {"formula": "Cu", "share_of_atoms": 0.042}], "energy_above_that_mixture_meV_per_atom": -30}, "notes_on_the_results": {"notes": ["Through its 7 S, Sr shares faces with 2 Sr, edges with 2 Sr, 4 Y and 3 Cu, and corners with 6 Y and 3 Cu. Through its 6 S, Y shares edges with 4 Sr, 4 Y and 2 Cu, and corners with 6 Sr and 1 Cu. Through its 4 S, Cu shares edges with 3 Sr, 2 Y and 2 Cu, and corners with 3 Sr, 1 Y and 2 Cu (Cu–S–Cu 110°).", "The formation energy is relative to fcc Sr (ferromagnetic in r²SCAN, unlike the real metal; the moments lower that metal by about 8 meV per Sr atom), hcp Y (ferromagnetic in r²SCAN, unlike the real metal; the moments lower that metal by about 40 meV per Y atom), fcc Cu and orthorhombic S₈.", "The crystal lies 22 meV per atom above another structure of this formula, one built by analogy with a form of SrGdCuS₃, in space group Pnma. That structure has a formation energy of −1.954 eV per atom and 21.8 Å³ per atom, and is listed with 24 atoms in its primitive cell. On its own mesh of k-points, that structure's gap is 1.5 eV in r²SCAN.", "No moments survive from a start with parallel spins.", "The band gap is direct, at Γ."]}, "run_times": {"relaxation_and_ground_state": ["The learned potential PET-MAD, first guess at the structure, which DFT may not use (12 atoms): 11 s on 4 vCPUs (AMD EPYC).", "r²SCAN single point, 2 runs (12 atoms): 14 s (36 k-points, spin-polarised) and 23 s (150 k-points) on 4 vCPUs (AMD EPYC).", "r²SCAN single point (12 atoms, 192 k-points): 9 s on 16 vCPUs (AMD EPYC).", "r²SCAN relaxation (12 atoms, 72 k-points, 4 steps): 9 s on 16 vCPUs (AMD EPYC).", "r²SCAN single point with band energies (12 atoms, 80 k-points, bands at 140 k-points): 13 s on 16 vCPUs (AMD EPYC).", "r²SCAN single point with band energies (12 atoms, 80 k-points, bands at 17 k-points): 15 s on 4 vCPUs (AMD EPYC).", "Together these used 12 vCPU-minutes."]}}